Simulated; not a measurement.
{"material": "amorphous SiO₂/largely crystalline HfO₂ with an oxide layer of 75% Li and 25% Pr", "family": "dipole layers between amorphous silica and largely crystalline hafnia", "design": {"dopant": "Pr", "codopant": "Li", "share": 75}, "added_cations_1e14_per_cm2": {"Li": 5.44, "Pr": 1.81}, "method": "Learned potentials made this structure. NEP89 quenched the two films, and PET-MAD relaxed them, and then, with every mass set to 25 u, melted the middle of the stack at 5000 K, held it at 3200 K for 4.5 ps, cooled it to 1400 K in 9 ps and then to 100 K, and relaxed it. r²SCAN in our DFT code at 500 eV (PAW, Γ point, dipole correction) then relaxed it for up to 12 steps, towards 0.12 eV/Å. Atoms tagged 0 stayed where the potentials put them, and those tagged 2 moved as one body. The undoped stacks' and crystalline oxides' values were calculated beforehand in our DFT code, with the same PAW files. A threshold shift is the vacuum step of a blank, which is the same stack with a layer of HfO₂, less this stack's. The learned potential is poor for open 4f shells, so it melted La in place of Pr, and only the DFT relaxation tells the two apart. There Pr is trivalent, with its 4f electrons held in the core, so their levels are left out of the gap.", "check_against_measurements": "This method missed its check: for six elements, differences between mean shifts were 0.32 V off, where 0.25 was allowed and predicting no change gives 0.44. That supports a large change's direction, and not its size. The other quantities are unchecked. No measured shift was compared for Li. No measured shift was compared for Pr.", "limits": "There is no silicon channel, gate metal or fixed charge, and the layer was put at the interface by hand. The potentials have no explicit long-range electrostatics. PET-MAD's energies favour large dipoles more than r²SCAN's do, so it probably exaggerates differences between layers. The slab's free faces can set its gap. The melt's height is fixed by an assumed volume for each oxide, which the added thickness mostly repeats.", "note": "This is one small glass. Its step scatters from glass to glass by 0.6 to 1.2 V, depending on the layer, so only the mean of many is a prediction. A state's shares are as our DFT code divides it among the atoms, and another division would give other shares.", "caution": "Some of these results are doubtful; see the notes after them.", "zero_of_the_shifts": "The blank only adds HfO₂ to HfO₂, which should shift nothing, yet its vacuum step lies 0.26 ± 0.05 V from that of the stack with no layer, for an unknown cause. So the zero of these shifts is unsure by about that much, and those from the blank were mostly more negative than the measured ones.", "threshold_shift_of_all_cells_V": {"mean": -0.906, "standard_error": 0.068, "cells": 128, "mean_from_the_stack_with_no_layer": -0.641}, "r2SCAN": {"vacuum_step_hafnia_less_silica_eV": -0.075, "slab_gap_eV": 4.153, "highest_filled_state_shares": {"O": 0.96, "Si": 0.0, "Hf": 0.04, "Li": 0.0, "Pr": 0.0}, "lowest_empty_state_shares": {"O": 0.43, "Si": 0.01, "Hf": 0.3, "Li": 0.0, "Pr": 0.26}, "threshold_shift_V": -1.321, "largest_force_left_eV_per_angstrom": 0.086, "dopants": {"Li": {"effective_coordination_number": 3.06, "oxygen_bond_angstrom": 1.987, "share_of_its_oxygens_on_Si": 0.68, "share_of_its_oxygens_on_Hf": 0.79}, "Pr": {"effective_coordination_number": 4.88, "oxygen_bond_angstrom": 2.402, "share_of_its_oxygens_on_Si": 0.4, "share_of_its_oxygens_on_Hf": 0.7}}, "Si_O_Si_bridges": 36, "oxygens_on_one_Si": 24, "O_O_bonds": 0}, "structure_from_the_learned_potentials": {"cell_angstrom": [10.5, 10.5, 28.0], "elements": "O O Si O Si O O O O O Si Si O O O O O O O Si O O Si O O O O O Si O O O O Si O Si O Si O O Si O O O Si O O O Si O Si Si Si Si Si O O O O O O O O O Si Si Si Si O Si O Si O O O Hf O O O O O O O Hf Hf O O O O O Hf Hf O O O O O O Hf Hf O O Hf O Hf O O Hf Hf O Hf Hf O O Hf O Hf O O Hf O O O O O O Hf O Hf O O Hf O O O Hf O Hf Hf O O Hf Hf O Li O O Li Li O Pr Li O O Li Pr O Li", "tags": "11101100100001111100010011001010101110101001101101000000001100000111111121221212111222211121221111211111122112211222122221212222112211121122211211111111111111", "positions_angstrom": [[4.353, 9.321, 15.006], [10.326, 3.992, 9.334], [2.11, 0.514, 9.456], [2.556, 7.418, 8.671], [0.142, 2.83, 10.456], [10.331, 3.514, 14.763], [2.048, 0.667, 7.844], [3.734, 3.728, 5.91], [1.304, 9.633, 9.781], [0.396, 8.59, 7.626], [4.088, 7.032, 8.321], [5.14, 9.681, 6.792], [4.251, 5.845, 7.233], [1.943, 5.811, 14.727], [3.576, 0.415, 10.032], [4.592, 3.097, 11.043], [0.885, 7.09, 10.126], [2.378, 5.868, 11.895], [7.866, 5.01, 7.521], [4.957, 4.532, 6.595], [5.914, 10.472, 7.993], [8.27, 10.483, 9.184], [1.022, 4.642, 8.484], [4.654, 8.32, 7.531], [6.774, 1.705, 10.63], [6.381, 8.952, 10.148], [7.579, 8.41, 7.822], [7.849, 2.363, 8.261], [10.392, 3.172, 16.305], [9.134, 9.117, 5.75], [0.399, 3.553, 11.815], [1.551, 3.405, 7.572], [6.954, 4.193, 9.924], [1.189, 8.236, 8.974], [7.688, 7.846, 13.043], [10.164, 9.062, 15.414], [6.522, 0.082, 13.979], [7.139, 3.821, 8.341], [7.293, 6.265, 14.87], [9.204, 5.132, 5.378], [2.41, 6.291, 10.358], [6.347, 9.361, 5.716], [3.873, 10.435, 6.118], [2.284, 4.92, 9.438], [7.687, 10.297, 15.039], [7.524, 7.031, 5.635], [9.361, 1.878, 10.492], [1.446, 1.909, 10.038], [2.306, 0.413, 6.26], [6.215, 2.903, 17.707], [7.704, 5.474, 5.973], [7.001, 9.549, 8.816], [0.225, 5.644, 5.766], [2.143, 3.384, 6.03], [7.676, 8.526, 6.197], [5.615, 3.677, 7.812], [6.231, 4.824, 5.566], [2.024, 1.841, 5.527], [4.172, 6.559, 9.938], [7.849, 1.036, 16.198], [0.423, 7.21, 5.31], [0.58, 5.734, 7.36], [1.295, 9.807, 5.595], [1.266, 4.502, 5.201], [0.193, 8.676, 6.035], [8.564, 6.836, 13.946], [6.223, 3.252, 11.059], [8.078, 1.499, 9.634], [1.215, 8.967, 15.133], [3.495, 5.514, 15.144], [9.136, 3.007, 17.466], [6.774, 1.442, 17.462], [9.242, 6.88, 20.964], [3.545, 4.674, 16.525], [7.493, 9.633, 22.737], [5.745, 8.344, 22.358], [5.34, 2.697, 14.834], [2.247, 4.36, 20.774], [0.605, 5.689, 19.228], [3.996, 1.95, 22.796], [7.141, 8.882, 15.697], [3.062, 1.149, 16.168], [4.022, 5.512, 19.136], [9.249, 3.102, 22.362], [0.494, 0.516, 21.263], [5.75, 4.352, 20.777], [0.498, 1.95, 22.791], [4.458, 5.098, 13.877], [0.486, 0.607, 19.09], [9.782, 9.449, 17.008], [9.243, 8.345, 22.356], [4.306, 3.158, 13.169], [3.99, 9.634, 22.732], [7.494, 7.193, 22.784], [2.376, 2.981, 18.404], [1.876, 6.934, 17.274], [7.54, 5.284, 19.165], [5.623, 0.371, 17.079], [7.494, 5.761, 21.258], [0.888, 4.69, 13.344], [9.45, 7.596, 15.188], [7.646, 0.852, 18.738], [7.606, 7.233, 16.943], [7.139, 8.414, 18.419], [2.45, 1.059, 18.065], [3.992, 7.195, 22.784], [3.994, 4.39, 22.73], [2.343, 4.903, 18.171], [2.912, 8.42, 16.271], [0.49, 9.636, 22.728], [3.993, 5.763, 21.258], [9.423, 4.781, 18.593], [9.316, 6.451, 17.545], [7.498, 1.948, 22.799], [3.995, 0.516, 21.27], [0.496, 4.391, 22.725], [4.691, 0.844, 15.103], [5.748, 9.603, 20.779], [2.245, 6.883, 20.96], [5.749, 3.098, 22.364], [2.247, 1.63, 20.976], [2.402, 3.334, 13.682], [5.744, 6.877, 20.967], [1.987, 9.584, 17.651], [2.242, 9.606, 20.774], [9.247, 4.355, 20.774], [2.247, 3.102, 22.36], [5.748, 1.627, 20.982], [5.74, 7.953, 14.317], [3.972, 1.1, 13.236], [9.245, 1.631, 20.978], [7.496, 0.514, 21.271], [0.536, 4.456, 17.057], [4.02, 0.453, 19.165], [6.155, 5.94, 17.108], [2.243, 8.347, 22.353], [4.268, 8.318, 17.804], [5.731, 4.68, 18.481], [0.494, 5.765, 21.252], [7.499, 4.389, 22.732], [9.238, 9.606, 20.777], [9.55, 0.808, 17.799], [5.476, 9.462, 18.632], [0.495, 7.195, 22.78], [3.176, 3.089, 9.906], [0.456, 1.645, 16.533], [9.66, 5.85, 13.336], [0.511, 6.219, 16.051], [6.718, 7.67, 11.448], [6.442, 3.686, 12.564], [5.072, 10.312, 11.602], [4.116, 6.352, 12.385], [4.204, 6.976, 15.368], [5.05, 8.039, 12.518], [1.817, 1.853, 14.787], [0.733, 8.233, 18.834], [9.238, 10.124, 14.566], [6.468, 4.405, 14.398]]}, "structure_after_r2SCAN": {"cell_angstrom": [10.5, 10.5, 28.0], "elements": "O O Si O Si O O O O O Si Si O O O O O O O Si O O Si O O O O O Si O O O O Si O Si O Si O O Si O O O Si O O O Si O Si Si Si Si Si O O O O O O O O O Si Si Si Si O Si O Si O O O Hf O O O O O O O Hf Hf O O O O O Hf Hf O O O O O O Hf Hf O O Hf O Hf O O Hf Hf O Hf Hf O O Hf O Hf O O Hf O O O O O O Hf O Hf O O Hf O O O Hf O Hf Hf O O Hf Hf O Li O O Li Li O Pr Li O O Li Pr O Li", "tags": "11101100100001111100010011001010101110101001101101000000001100000111111121221212111222211121221111211111122112211222122221212222112211121122211211111111111111", "positions_angstrom": [[5.121, 9.675, 15.106], [10.338, 4.038, 9.38], [2.09, 0.556, 9.464], [2.556, 7.418, 8.671], [0.156, 2.916, 10.551], [10.649, 4.016, 14.918], [2.048, 0.667, 7.844], [3.734, 3.728, 5.91], [1.344, 9.638, 9.771], [0.396, 8.59, 7.626], [4.088, 7.032, 8.321], [5.14, 9.681, 6.792], [4.251, 5.845, 7.233], [2.361, 6.085, 14.67], [3.544, 0.554, 10.103], [4.716, 3.265, 11.147], [0.914, 7.102, 10.142], [2.548, 5.976, 11.892], [7.866, 5.01, 7.521], [4.957, 4.532, 6.595], [5.914, 10.472, 7.993], [8.271, 10.508, 9.196], [1.022, 4.642, 8.484], [4.654, 8.32, 7.531], [6.779, 1.745, 10.635], [6.391, 9.015, 10.17], [7.579, 8.41, 7.822], [7.849, 2.363, 8.261], [11.022, 3.583, 16.392], [9.134, 9.117, 5.75], [0.576, 3.652, 11.876], [1.551, 3.405, 7.572], [7.02, 4.239, 9.902], [1.189, 8.236, 8.974], [8.185, 8.218, 13.085], [10.858, 9.426, 15.449], [7.26, 0.726, 14.161], [7.139, 3.821, 8.341], [7.908, 6.648, 14.938], [9.204, 5.132, 5.378], [2.458, 6.311, 10.337], [6.347, 9.361, 5.716], [3.873, 10.435, 6.118], [2.287, 4.928, 9.448], [8.402, 10.72, 15.13], [7.524, 7.031, 5.635], [9.335, 1.993, 10.565], [1.385, 1.923, 10.052], [2.306, 0.413, 6.26], [7.036, 3.324, 17.783], [7.704, 5.474, 5.973], [7.001, 9.549, 8.816], [0.225, 5.644, 5.766], [2.143, 3.384, 6.03], [7.676, 8.526, 6.197], [5.615, 3.677, 7.812], [6.231, 4.824, 5.566], [2.024, 1.841, 5.527], [4.205, 6.598, 9.924], [8.664, 1.416, 16.333], [0.423, 7.21, 5.31], [0.58, 5.734, 7.36], [1.295, 9.807, 5.595], [1.266, 4.502, 5.201], [0.193, 8.676, 6.035], [9.126, 7.227, 13.957], [6.343, 3.335, 11.079], [8.106, 1.529, 9.653], [1.922, 9.379, 15.214], [3.923, 5.894, 15.097], [9.886, 3.382, 17.652], [7.595, 1.856, 17.58], [10.109, 7.26, 21.066], [4.076, 5.042, 16.455], [8.359, 10.013, 22.839], [6.612, 8.724, 22.46], [5.737, 3.139, 14.931], [3.113, 4.74, 20.876], [1.44, 6.072, 19.313], [4.863, 2.33, 22.898], [7.82, 9.28, 15.706], [3.803, 1.3, 16.351], [4.84, 5.826, 19.19], [10.115, 3.482, 22.464], [1.361, 0.896, 21.365], [6.617, 4.732, 20.879], [1.365, 2.33, 22.893], [4.793, 5.432, 13.779], [1.264, 1.045, 19.184], [10.509, 9.801, 17.057], [10.11, 8.725, 22.458], [4.623, 3.435, 13.286], [4.856, 10.015, 22.834], [8.36, 7.573, 22.886], [3.092, 3.335, 18.438], [2.608, 7.324, 17.299], [8.395, 5.7, 19.289], [6.435, 0.801, 17.177], [8.361, 6.141, 21.359], [1.235, 4.895, 13.362], [10.103, 7.967, 15.176], [8.454, 1.249, 18.857], [8.389, 7.663, 16.969], [7.995, 8.854, 18.458], [3.249, 1.385, 18.267], [4.858, 7.575, 22.885], [4.861, 4.77, 22.831], [3.137, 5.264, 18.204], [3.637, 8.888, 16.421], [1.356, 10.016, 22.83], [4.859, 6.144, 21.359], [10.246, 5.185, 18.701], [10.109, 6.907, 17.666], [8.365, 2.328, 22.9], [4.862, 0.896, 21.372], [1.363, 4.771, 22.827], [5.451, 1.211, 15.212], [6.615, 9.983, 20.881], [3.112, 7.263, 21.062], [6.615, 3.479, 22.466], [3.114, 2.011, 21.077], [2.702, 3.488, 13.766], [6.611, 7.257, 21.069], [2.707, 9.924, 17.868], [3.108, 9.986, 20.876], [10.113, 4.736, 20.876], [3.114, 3.482, 22.462], [6.614, 2.007, 21.084], [6.311, 8.219, 14.395], [4.529, 1.349, 13.397], [10.112, 2.011, 21.08], [8.362, 0.894, 21.372], [1.252, 4.835, 17.125], [4.888, 0.853, 19.274], [6.945, 6.384, 17.254], [3.11, 8.727, 22.455], [5.12, 8.756, 17.826], [6.602, 5.086, 18.621], [1.36, 6.146, 21.354], [8.366, 4.769, 22.834], [10.105, 9.986, 20.879], [10.351, 1.191, 17.866], [6.317, 9.871, 18.713], [1.361, 7.575, 22.881], [3.171, 3.03, 10.194], [1.127, 2.059, 16.503], [10.13, 6.209, 13.263], [1.212, 6.579, 16.125], [7.118, 8.011, 11.556], [6.727, 3.795, 12.537], [5.125, 10.473, 11.617], [4.337, 6.7, 12.363], [4.684, 7.321, 15.349], [5.476, 8.33, 12.64], [2.468, 1.92, 15.01], [1.284, 8.521, 18.848], [9.94, 10.499, 14.616], [6.994, 4.562, 14.344]]}, "notes_on_the_results": {"known_limit": "Where our DFT code holds a lanthanide's 4f shell in the core, it uses pslibrary's PAW files with an added f projector. That projector was set by agreement with VASP, so a repeat in VASP isn't wholly independent. "}, "run_times": ["melt and quench of 2 cells with the learned potential PET-MAD, 64 runs (158 atoms): 2,025 to 6,160 s each on 4 vCPUs (AMD EPYC, Intel Xeon).", "r²SCAN relaxation in our DFT code, 128 runs (158 atoms): 114 to 981 s each on 16 vCPUs (AMD EPYC, Intel Xeon).", "HSE06 single point in our DFT code, 4 runs (158 atoms): 711 to 928 s each on 16 vCPUs (Intel Xeon)."]}